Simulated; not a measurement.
{"formula": "Ti2Ni2GaSb", "space_group": "I-42d", "property": "spin–orbit splittings at the band edges", "method": {"name": "r²SCAN with spin–orbit coupling", "program": "dft", "known_error": "In our tests on 11 semiconductors with no atom heavier than tellurium, r²SCAN's split-off energies were typically 5% under the measured ones (in Carrier and Wei, arXiv:cond-mat/0403409), while its gaps are usually too narrow, and its spin splittings have had only one test against measurement (Sakano et al., arXiv:1205.3005)."}, "notes": ["The bands, and so the gap, were made self-consistent with spin–orbit coupling, with no atom moved.", "The remaining notes are on the crystal's structure and ground state.", "In an intermetallic compound, boride, carbide or silicide of a transition metal, the gap in r²SCAN can be too wide as well as too narrow."], "structure": {"cell": {"a": 5.783, "c": 11.537}, "sites": [["Ti", "8c", 0, 0, 0.2422], ["Ni", "8d", 0.2453, 0.25, 0.125], ["Ga", "4a", 0, 0, 0], ["Sb", "4b", 0, 0, 0.5]], "relaxed_in": "r²SCAN", "starting_structure": "a calculated one from the Open Quantum Materials Database"}, "values": {"r²SCAN_gap_without_the_coupling_eV": 0.63, "r²SCAN_gap_with_the_coupling_eV": 0.62, "valence_top_at": "Γ", "conduction_bottom_at": "Γ", "valence_spin_splitting_meV": 0, "valence_spin_splitting_coefficient_α_eV_Å": "under 0.05", "conduction_spin_splitting_meV": 0, "conduction_spin_splitting_coefficient_α_eV_Å": 0.12}, "ground_state": {"method": "r²SCAN", "program": "dft", "energy_above_hull_meV_per_atom": 0, "magnetic_order": "none"}, "notes_on_the_results": {"notes": ["Without the coupling, the valence edge at Γ has three levels within 7.3 meV. With it, the second pair of levels there lies 4.8 meV lower than the first, and the third 31 meV lower. The closest fit to one threefold level has a split-off energy of 28 meV. That doesn't count as a value, since unrelated levels can fit so small an energy by chance.", "Without the coupling, the conduction edge isn't a threefold level that lies clear of the other bands, so it gets no split-off energy.", "Spins at the valence edge: the band's two branches lie within 1 meV of each other. Near Γ they have no splitting that is linear in k, or one with a coefficient under 0.05 eV Å.", "Spins at the conduction edge: the band's two branches lie within 1 meV of each other. Near Γ they part by 2αk, with a linear coefficient α of 0.12 eV Å across [0 0 1] and next to nothing along it. The spins turn the opposite way to k as k goes round the point, in Dresselhaus's pattern. Their component along any one axis makes up at most 50% of their squared length, with each direction of k weighted by its splitting squared. Rashba's pattern makes up 0% of the spins' squared length, with the same weights."]}, "run_times": {"this_property": ["r²SCAN+SOC single point with band energies (12 atoms, 75 k-points, with a search for the band edges over many further k-points): 43 s on 16 vCPUs (AMD EPYC)."]}}